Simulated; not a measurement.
{"material": "amorphous Zr₇₃Ni₁₄Cu₁₃", "family": "amorphous metals", "design": {"base": "Zr", "second": "Cu", "second_percent": 13, "third": "Ni", "third_percent": 14, "fourth": null, "fourth_percent": 0}, "nominal_atomic_percent": {"Cu": 13.0, "Ni": 14.0, "Zr": 73.0}, "method": "One cell of this glass, which learned potentials quenched from the melt and DFT then relaxed. One cell's values scatter about the glass's. So fast a quench leaves more disorder than a real glass has, and the composition may really crystallise or unmix. VASP then calculated the cells in r²SCAN at one k-point, without spin. A cell counts as relaxed if no force is over 0.15 eV/Å. For the moduli, our DFT code relaxed the atoms of this cell further, to a tolerance of 0.01 eV/Å, in r²SCAN at one k-point, at VASP's volume and with spin treated as in VASP. No atom moved by more than 0.13 Å. Our DFT code then relaxed the atoms again under each of six strains, at ±1%. A cell gives no moduli if an atom then moves by over 0.15 Å. One k-point is coarse for a metal, so a finer mesh could move the moduli either way. The moduli are Voigt's averages, an upper bound. Neighbours are counted within the mean of their solid-angle shells, and their means are over the atoms. The mean bond length averages each kind of bond's median. The formation energy is from the elements' crystals and molecules, whose runs had their own cutoff and k-meshes, with no correction.", "check_against_measurements": {"summary": "Against measurements on amorphous metals, this method's mean error, and its root-mean-square error in a change, were: density 3% high and 9% (31 cases); Young's modulus 9% low and 17% (58 cases, and 2 with no value). Over amorphous materials of all sorts, they were 1% high and 2% for 50 bond lengths, and 1% high and 13% for 53 coordination numbers. No formation energy or thermal conductivity was compared. Magnetisations were compared almost only for alloys rich in Fe, Co and Ni. The spins start parallel, so a dilute alloy can keep a moment here and really be no ferromagnet, as Co₄₅Y₅₅ did, with 0.12 T. Moduli for which DFT relaxed the atoms under strain, as here, weren't compared with measurements. In those that were, a learned potential proposed how the atoms shift, which relaxes them less fully, and so gives stiffer values. So this record's method is probably further below measured moduli, on average, than that comparison shows.", "properties": {"density": {"bar": "missed, with an error in a change of 9%, against a bar of 5.5% and 80% for predicting no change", "least_change_taken_as_resolved": "10%"}, "Young's modulus": {"bar": "unchecked", "least_change_taken_as_resolved": "22%"}}}, "atoms_in_the_cell": {"Cu": 14, "Ni": 14, "Zr": 75}, "density_g_per_cm3": 6.945, "youngs_modulus_gpa": 56.956, "mean_coordination": 12.097, "mean_bond_length_angstrom": 3.031, "formation_energy_ev_per_atom": -0.058, "bulk_modulus_gpa": 103.227, "shear_modulus_gpa": 20.225, "failures": [], "structure_from_the_learned_potential": {"cubic_cell_side_angstrom": 12.68, "positions_angstrom": {"Cu": [[2.439, 2.044, 6.626], [9.098, 7.172, 7.94], [9.12, 9.451, 11.515], [1.81, 8.04, 3.891], [12.56, 9.754, 7.954], [5.861, 4.579, 4.649], [3.463, 7.251, 7.34], [10.961, 11.398, 12.302], [7.272, 1.008, 5.885], [4.418, 6.92, 9.512], [11.283, 12.392, 9.968], [3.525, 10.78, 10.413], [0.516, 8.674, 1.815], [9.978, 12.589, 3.083]], "Ni": [[2.349, 9.993, 7.426], [11.582, 6.529, 1.517], [0.778, 5.906, 4.742], [11.396, 6.347, 6.23], [8.317, 4.199, 4.234], [10.74, 10.207, 3.632], [9.626, 3.21, 2.396], [1.768, 0.002, 1.358], [2.339, 8.226, 0.249], [11.74, 12.368, 4.716], [4.373, 11.944, 3.504], [3.075, 11.214, 5.432], [1.075, 12.347, 6.729], [1.483, 3.406, 11.332]], "Zr": [[2.631, 0.723, 11.715], [8.468, 4.097, 12.305], [6.398, 6.846, 3.53], [1.951, 0.362, 4.097], [7.327, 3.724, 6.665], [0.213, 1.892, 8.811], [12.503, 1.016, 12.092], [12.112, 1.746, 2.746], [10.675, 8.849, 0.96], [1.17, 11.681, 9.486], [5.584, 1.803, 7.847], [7.047, 11.643, 8.192], [8.983, 11.498, 5.394], [0.759, 4.528, 6.976], [7.323, 8.984, 6.451], [9.123, 5.84, 2.119], [4.787, 2.958, 12.178], [1.345, 5.959, 2.161], [1.211, 10.467, 12.289], [6.9, 3.217, 2.2], [9.055, 1.349, 7.972], [12.486, 1.92, 5.803], [5.94, 10.079, 2.686], [4.115, 7.57, 1.904], [7.337, 2.204, 10.374], [8.597, 8.876, 3.545], [0.57, 10.316, 5.057], [10.59, 8.98, 6.235], [4.528, 8.348, 11.614], [3.12, 2.705, 9.458], [11.65, 9.548, 10.501], [8.817, 12.244, 10.776], [4.345, 11.155, 0.323], [4.247, 1.252, 1.965], [9.321, 9.898, 8.759], [10.549, 3.982, 7.292], [11.67, 7.63, 3.835], [7.215, 7.634, 9.908], [1.915, 3.467, 4.16], [7.425, 8.193, 0.719], [6.71, 0.541, 0.228], [3.99, 4.252, 6.947], [9.927, 6.651, 11.563], [11.383, 4.453, 4.091], [3.477, 6.064, 4.727], [9.599, 1.299, 0.715], [5.72, 11.565, 5.577], [1.865, 8.574, 9.755], [11.706, 6.96, 8.801], [1.042, 7.748, 6.573], [5.566, 4.64, 9.584], [4.164, 8.925, 5.18], [8.688, 11.057, 1.255], [11.488, 4.056, 0.628], [10.251, 2.343, 10.509], [6.056, 5.787, 12.563], [0.245, 7.007, 11.94], [5.174, 0.198, 10.311], [3.458, 12.445, 7.709], [2.071, 5.666, 9.176], [8.934, 6.32, 5.402], [1.816, 2.954, 1.091], [3.055, 5.53, 12.016], [2.585, 10.251, 2.541], [12.064, 4.459, 10.251], [7.174, 0.335, 3.149], [11.305, 12.088, 7.364], [4.213, 4.493, 2.204], [9.527, 1.978, 4.844], [4.844, 9.416, 8.39], [4.84, 2.073, 4.783], [12.286, 11.483, 2.082], [6.651, 10.391, 11.129], [6.088, 6.527, 7.097], [8.613, 4.857, 9.285]]}}, "structure_relaxed_by_dft": {"cubic_cell_side_angstrom": 12.693, "positions_angstrom": {"Cu": [[2.238, 1.975, 6.668], [9.306, 7.135, 7.914], [9.097, 9.515, 11.599], [2.0, 8.145, 3.981], [12.539, 9.768, 8.037], [5.581, 4.205, 4.444], [3.909, 6.821, 7.386], [11.014, 11.579, 12.41], [7.268, 0.863, 5.962], [4.431, 7.098, 9.713], [11.145, 12.586, 10.051], [3.433, 10.805, 10.327], [0.517, 8.769, 1.958], [10.024, 12.633, 3.105]], "Ni": [[2.199, 10.275, 7.748], [11.69, 6.564, 1.594], [0.931, 6.027, 4.834], [11.553, 6.36, 6.299], [8.181, 4.373, 4.22], [10.75, 10.152, 3.642], [9.577, 3.37, 2.369], [1.631, 0.16, 1.414], [2.25, 8.195, 0.398], [11.705, 12.316, 4.816], [4.387, 11.933, 3.651], [3.122, 10.64, 5.513], [0.954, 12.393, 6.817], [1.441, 3.516, 11.244]], "Zr": [[2.63, 0.72, 11.758], [8.415, 4.212, 12.27], [6.55, 6.513, 3.327], [1.909, 0.184, 4.262], [7.256, 3.527, 6.506], [0.137, 1.998, 8.755], [12.525, 1.209, 12.063], [12.147, 1.763, 2.651], [10.718, 8.863, 1.027], [1.025, 11.812, 9.582], [5.568, 1.803, 7.992], [7.074, 11.606, 8.166], [8.977, 11.535, 5.367], [0.768, 4.54, 6.846], [7.453, 8.964, 6.618], [9.242, 5.949, 2.04], [4.705, 2.988, 12.014], [1.42, 6.023, 2.279], [1.287, 10.567, 12.387], [6.907, 3.288, 2.145], [8.999, 1.429, 7.998], [12.328, 1.911, 5.724], [5.97, 10.162, 2.676], [4.246, 7.553, 1.907], [7.292, 2.242, 10.449], [8.537, 8.891, 3.589], [0.553, 10.346, 5.195], [10.659, 9.092, 6.233], [4.348, 8.531, 11.801], [3.024, 2.69, 9.443], [11.642, 9.615, 10.697], [8.677, 12.223, 10.87], [4.454, 11.265, 0.319], [4.039, 1.196, 2.068], [9.393, 9.892, 8.863], [10.535, 3.994, 7.222], [11.825, 7.659, 3.973], [7.214, 7.471, 9.736], [2.039, 3.288, 4.111], [7.443, 8.243, 0.692], [6.635, 0.64, 0.265], [3.943, 4.031, 6.84], [9.935, 6.719, 11.518], [11.524, 4.431, 4.063], [3.54, 5.979, 4.681], [9.486, 1.397, 0.767], [5.691, 11.397, 5.663], [1.801, 8.626, 9.87], [11.902, 7.141, 8.718], [1.532, 7.869, 6.662], [5.482, 4.749, 9.397], [4.64, 8.648, 4.977], [8.731, 11.097, 1.298], [11.419, 4.11, 0.588], [10.238, 2.451, 10.564], [6.03, 5.911, 12.385], [0.201, 7.037, 12.03], [5.225, 0.093, 10.334], [3.444, 12.492, 7.673], [2.082, 5.693, 9.13], [9.19, 6.318, 5.341], [1.725, 3.104, 1.034], [3.0, 5.628, 11.957], [2.663, 10.28, 2.591], [12.043, 4.575, 10.2], [7.196, 0.411, 3.151], [11.199, 12.155, 7.478], [4.089, 4.453, 1.951], [9.461, 2.084, 4.719], [4.645, 9.386, 8.157], [4.788, 1.667, 4.944], [12.303, 11.458, 2.208], [6.596, 10.128, 10.799], [6.402, 6.256, 6.726], [8.557, 4.798, 9.159]]}}, "run_times": ["tight r²SCAN relaxation in our DFT code, 6 runs (97 to 103 atoms): 45 to 194 s each on 16 vCPUs (AMD EPYC, Intel Xeon).", "r²SCAN relaxations in our DFT code at a strain of each sign, 26 runs (97 to 103 atoms): 81 to 305 s each on 16 vCPUs (AMD EPYC, Intel Xeon)."]}